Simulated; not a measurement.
{"formula": "VOF3", "space_group": "Pna2_1", "property": "spin–orbit splittings at the band edges", "method": {"name": "r²SCAN with spin–orbit coupling", "program": "dft", "known_error": "In our tests on 11 semiconductors with no atom heavier than tellurium, r²SCAN's split-off energies were typically 5% under the measured ones (in Carrier and Wei, arXiv:cond-mat/0403409), while its gaps are usually too narrow, and its spin splittings have had only one test against measurement (Sakano et al., arXiv:1205.3005)."}, "notes": ["The bands, and so the gap, were made self-consistent with spin–orbit coupling, with no atom moved.", "Coordinates of k are in the reciprocal axes of the conventional cell.", "The remaining notes are on the crystal's structure and ground state.", "In our tests on thirteen oxides of pentavalent V, the gap in r²SCAN was from 13% narrower than the measured one to 30% wider, and more often wider."], "caution": "The crystal's structure or ground state is in some doubt; see the notes after the results.", "structure": {"cell": {"a": 9.281, "b": 5.577, "c": 4.804}, "sites": [["V", "4a", 0.2339, 0.0294, 0], ["O", "4a", 0.1763, 0.2357, 0.1933], ["F", "4a", 0.0862, 0.5071, 0.5906], ["F", "4a", 0.0976, -0.0049, 0.754], ["F", "4a", 0.1855, 0.7606, 0.2052]], "relaxed_in": "r²SCAN+rVV10", "starting_structure": "a calculated one from the Materials Project"}, "values": {"r²SCAN_gap_without_the_coupling_eV": 3.6, "r²SCAN_gap_with_the_coupling_eV": 3.59, "valence_top_at": "near k = (0.25, 0.5, 0.29)", "conduction_bottom_at": "near k = (0, 0.21, 0)", "valence_spin_splitting_meV": 0, "conduction_spin_splitting_meV": 6}, "ground_state": {"method": "r²SCAN+rVV10", "program": "dft", "energy_above_hull_meV_per_atom": 39, "magnetic_order": "none"}, "notes_on_the_results": {"notes": ["Without the coupling, neither edge is a threefold level that lies clear of the other bands, so no split-off energy is given.", "Spins at the valence edge: the band's two branches lie within 1 meV of each other. The edge is a valley away from the k-points at which time reversal makes them meet, so it has no linear coefficient.", "Spins at the conduction edge: the band's two branches lie 6.0 meV apart. The edge is a valley away from the k-points at which time reversal makes them meet, so it has no linear coefficient.", "The remaining notes are on the crystal's structure and ground state.", "The crystal's relaxation moved far from the starting structure.", "The crystal lies 39 meV per atom above another structure of this formula, one from our own calculations in space group P2_1/c.", "Another structure of this formula, one from the Materials Project in space group P2_1/c, lies 22 meV per atom below the crystal."]}, "run_times": {"this_property": ["r²SCAN single point, 2 runs (20 atoms): 19 s (36 k-points) and 44 s (150 k-points) on 4 vCPUs (Intel Xeon).", "r²SCAN single point with band energies (20 atoms, 36 k-points, bands at 72 k-points): 14 s on 16 vCPUs (Intel Xeon).", "r²SCAN single point with band energies (20 atoms, 36 k-points, bands at 34 k-points): 44 s on 4 vCPUs (Intel Xeon).", "r²SCAN+SOC single point with band energies (20 atoms, 36 k-points, with a search for the band edges over many further k-points): 60 s on 16 vCPUs (Intel Xeon).", "Together these used 27 vCPU-minutes."]}}